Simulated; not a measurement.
{"formula": "La2Ti2O5Se2", "space_group": "C2/m", "property": "elastic stiffness", "method": {"name": "r²SCAN, from the stresses under strains of about 1% with the atoms relaxed, at 0 K", "program": "dft", "known_error": "In our tests of r²SCAN on semiconductors and insulators without moments, the bulk modulus was typically 6% from the measured one (167 crystals), and the shear modulus 4%, mostly too high (57)."}, "notes": ["The constants are the independent ones, in Voigt's notation, with x along a and y in the plane of a and b.", "The first three moduli are a polycrystal's, as Hill's means of Reuss's and Voigt's bounds, and they give the sound speeds and the Debye temperature. The hydrostatic bulk modulus is a single crystal's, in the limit of zero pressure. The minimum conductivity is Cahill's estimate of what vibrations alone would carry in the same solid fully disordered, at high temperature, and isn't the crystal's.", "An elastically stable crystal can still have unstable vibrations."], "caution": "Some of these results are doubtful; see the notes after them.", "structure": {"cell": {"a": 5.594, "b": 5.588, "c": 12.422, "beta": 102.67}, "sites": [["La", "4i", 0.3429, 0, 0.6853], ["Ti", "4i", 0.0549, 0, 0.1478], ["O", "2a", 0, 0, 0], ["O", "8j", 0.1499, 0.246, 0.8184], ["Se", "4i", 0.2013, 0, 0.4019]], "relaxed_in": "r²SCAN", "starting_structure": "a calculated one from the Alexandria database"}, "values": {"bulk_modulus_GPa": 78.6, "shear_modulus_GPa": 37.8, "young_modulus_GPa": 97.6, "poisson_ratio": 0.29, "elastically_stable": true, "elastic_constants_GPa": {"C11": 193, "C12": -6.2, "C13": 59.4, "C22": 208, "C23": 60.5, "C33": 92.9, "C44": 43.0, "C55": 42.6, "C66": 15.9, "C15": -6.0, "C25": -0.9, "C35": -5.6, "C46": -5.5}, "density_g_per_cm3": 5.36, "hydrostatic_bulk_modulus_GPa": 76.9, "bulk_modulus_bounds_GPa": [76.9, 80.2], "shear_modulus_bounds_GPa": [29.8, 45.7], "universal_anisotropy_index": 2.7, "bulk_over_shear_modulus": 2.08, "young_moduli_along_x_y_z_GPa": [144, 156, 55.7], "linear_compressibilities_along_x_y_z_per_TPa": [3.17, 2.89, 6.94], "longitudinal_sound_speed_km_per_s": 4.9, "transverse_sound_speed_km_per_s": 2.65, "mean_sound_speed_km_per_s": 2.96, "debye_temperature_K": 341, "minimum_lattice_thermal_conductivity_W_per_m_K": 0.85}, "ground_state": {"method": "r²SCAN", "program": "dft", "energy_above_hull_meV_per_atom": 42, "magnetic_order": "none"}, "notes_on_the_results": {"notes": ["The crystal is so anisotropic that its polycrystal's shear modulus, and what follows from that, is only a rough guide.", "The remaining notes are on the crystal's structure and ground state.", "At its size, the gap in r²SCAN is typically 20 to 40% too narrow, by our tests, and can be under half the real one."]}, "run_times": {"this_property": ["r²SCAN relaxation in a fixed cell for the elastic constants, 9 runs (11 atoms, 288 k-points): from 10 s (1 step) to 67 s (7 steps) on 16 vCPUs (AMD EPYC), summing to 6.1 min.", "r²SCAN single point for the elastic constants (11 atoms, 288 k-points): 9 s on 16 vCPUs (AMD EPYC).", "Together these used 1.7 vCPU-hours."]}}